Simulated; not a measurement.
{"material": "amorphous Ba₀.₇Si₀.₃O₁.₃ on 4H-SiC", "family": "amorphous insulators on GaN and silicon carbide", "design": {"channel": "4H-SiC", "host": "Ba", "guest": "Si", "share": 0.3, "nitrogen": 0}, "what": "one periodic stack of amorphous Ba₀.₇Si₀.₃O₁.₃ and 4H-SiC(0001), with two interfaces", "formula": "Ba28C120H24O64Si132", "method": "Quenched from the melt with the learned potential PET-MAD, and partly relaxed in r²SCAN with the channel's inner planes held. The barriers use this stack's line-up, HSE06 edges for the channel, and dielectric-dependent PBE0 edges for the vibrating glass. The channel is two mirrored halves, whose backs are capped with hydrogen and face each other across a gap.", "check_against_measurements": {"summary": "Barriers for holes were compared with 18 photoemission values from three groups, mostly of simple oxides on GaN. A change of insulator within one group's values was 0.63 eV off, against 1.03 eV for predicting no change, but among the metal oxides alone it was hardly better than predicting no change. Barriers for electrons failed the same check (1.6 eV off, no better than no change), and oxynitrides, the interface's own dipole and the other properties are unchecked.", "properties": {"barrier for holes": {"bar": "missed, with an error in a change of 0.63 eV, where 0.5 was allowed and predicting no change gives 1.03", "least_change_taken_as_resolved": "0.65 eV"}}, "failed": {"barrier for electrons": "an error in a change of 1.63 eV, against a bar of 0.50 and 1.60 for predicting no change"}}, "known_limit": "Against 12 measured cases on GaN and SiC, ten of this method's conduction edges were within about 0.8 eV, as often high as low. MgO's was about 3 eV too low, and that of an oxide of Al and Ti 1.5 eV too high. So a change in the barrier for electrons between insulators was no better than predicting none.", "caveats": ["By our own rule, a cell is partly crystallised if its cations' strongest Bragg peak is over half a perfect crystal's. Glassy ones have 0.15 to 0.4 of it, and some lie between.", "The hybrid's gaps of these glasses can miss those of real films by about 2 eV either way. Silica's is 9.9 eV against a measured 8.9 (Afanas'ev and Stesmans, 2000), and MgO's barriers on GaN are 2.3 eV for holes and 0.1 for electrons, against a measured 1.2 and 2.8 (Supardan and colleagues, 2019)."], "quench_ps": 13.8, "partly_crystallised": false, "strongest_bragg_peak_of_the_cations": 0.252, "barriers_ev": {"electrons": 1.48, "holes": 0.865}, "r2scan_gap_at_one_k_point_ev": 1.337, "largest_force_left_ev_angstrom": 0.111, "structure_from_learned_potential": {"lattice_angstrom": [[9.228, 5.328, 0.0], [-9.228, 5.328, 0.0], [0.0, 0.0, 49.742]], "sites_fractional": [["Si", 0.9962, 0.4997, 0.5427], ["Si", 0.1628, 0.8353, 0.5538], ["Si", 0.9966, 0.0134, 0.5534], ["Si", 0.1684, 0.348, 0.5518], ["Si", 0.3374, 0.6721, 0.5529], ["Si", 0.3315, 0.1733, 0.5529], ["Si", 0.5007, 0.5042, 0.5536], ["Si", 0.6697, 0.8366, 0.5504], ["Si", 0.4984, 0.9993, 0.5409], ["Si", 0.6609, 0.3299, 0.5523], ["Si", 0.8333, 0.6699, 0.5541], ["Si", 0.8271, 0.1637, 0.5506], ["C", 0.1657, 0.6688, 0.5394], ["C", 0.3304, 0.0012, 0.5392], ["C", 0.1657, 0.1745, 0.5398], ["C", 0.3372, 0.5079, 0.5387], ["C", 0.4995, 0.8331, 0.5371], ["C", 0.4989, 0.3358, 0.5392], ["C", 0.6682, 0.6676, 0.5391], ["C", 0.8335, 0.0043, 0.5374], ["C", 0.6654, 0.1682, 0.5373], ["C", 0.8289, 0.5004, 0.539], ["C", 0.9996, 0.8411, 0.5409], ["C", 0.9944, 0.3314, 0.5376], ["Si", 0.1672, 0.6675, 0.5002], ["Si", 0.3313, 0.0005, 0.5], ["Si", 0.1667, 0.1684, 0.5013], ["Si", 0.3349, 0.5013, 0.501], ["Si", 0.5, 0.8316, 0.4992], ["Si", 0.4993, 0.3344, 0.5012], ["Si", 0.6671, 0.6664, 0.5012], ["Si", 0.8342, 0.0004, 0.5002], ["Si", 0.6674, 0.1677, 0.4992], ["Si", 0.8312, 0.5005, 0.5001], ["Si", 0.9992, 0.8353, 0.5018], ["Si", 0.9994, 0.3319, 0.4995], ["C", 0.1667, 0.5, 0.4878], ["C", 0.3333, 0.8333, 0.4878], ["C", 0.1667, 1.0, 0.4878], ["C", 0.3333, 0.3333, 0.4878], ["C", 0.5, 0.6667, 0.4878], ["C", 0.5, 0.1667, 0.4878], ["C", 0.6667, 0.5, 0.4878], ["C", 0.8333, 0.8333, 0.4878], ["C", 0.6667, 1.0, 0.4878], ["C", 0.8333, 0.3333, 0.4878], ["C", 0.0, 0.6667, 0.4878], ["C", 0.0, 0.1667, 0.4878], ["Si", 0.1667, 0.5, 0.4497], ["Si", 0.3333, 0.8333, 0.4497], ["Si", 0.1667, 1.0, 0.4497], ["Si", 0.3333, 0.3333, 0.4497], ["Si", 0.5, 0.6667, 0.4497], ["Si", 0.5, 0.1667, 0.4497], ["Si", 0.6667, 0.5, 0.4497], ["Si", 0.8333, 0.8333, 0.4497], ["Si", 0.6667, 1.0, 0.4497], ["Si", 0.8333, 0.3333, 0.4497], ["Si", 0.0, 0.6667, 0.4497], ["Si", 0.0, 0.1667, 0.4497], ["C", 0.1667, 0.6667, 0.437], ["C", 0.3333, 0.0, 0.437], ["C", 0.1667, 0.1667, 0.437], ["C", 0.3333, 0.5, 0.437], ["C", 0.5, 0.8333, 0.437], ["C", 0.5, 0.3333, 0.437], ["C", 0.6667, 0.6667, 0.437], ["C", 0.8333, 0.0, 0.437], ["C", 0.6667, 0.1667, 0.437], ["C", 0.8333, 0.5, 0.437], ["C", 0.0, 0.8333, 0.437], ["C", 0.0, 0.3333, 0.437], ["Si", 0.1667, 0.6667, 0.3991], ["Si", 0.3333, 0.0, 0.3991], ["Si", 0.1667, 0.1667, 0.3991], ["Si", 0.3333, 0.5, 0.3991], ["Si", 0.5, 0.8333, 0.3991], ["Si", 0.5, 0.3333, 0.3991], ["Si", 0.6667, 0.6667, 0.3991], ["Si", 0.8333, 0.0, 0.3991], ["Si", 0.6667, 0.1667, 0.3991], ["Si", 0.8333, 0.5, 0.3991], ["Si", 0.0, 0.8333, 0.3991], ["Si", 0.0, 0.3333, 0.3991], ["C", 1.0, 0.5, 0.3865], ["C", 0.1667, 0.8333, 0.3865], ["C", 0.0, 0.0, 0.3865], ["C", 0.1667, 0.3333, 0.3865], ["C", 0.3333, 0.6667, 0.3865], ["C", 0.3333, 0.1667, 0.3865], ["C", 0.5, 0.5, 0.3865], ["C", 0.6667, 0.8333, 0.3865], ["C", 0.5, 1.0, 0.3865], ["C", 0.6667, 0.3333, 0.3865], ["C", 0.8333, 0.6667, 0.3865], ["C", 0.8333, 0.1667, 0.3865], ["Si", 1.0, 0.5, 0.3485], ["Si", 0.1667, 0.8333, 0.3485], ["Si", 0.0, 0.0, 0.3485], ["Si", 0.1667, 0.3333, 0.3485], ["Si", 0.3333, 0.6667, 0.3485], ["Si", 0.3333, 0.1667, 0.3485], ["Si", 0.5, 0.5, 0.3485], ["Si", 0.6667, 0.8333, 0.3485], ["Si", 0.5, 1.0, 0.3485], ["Si", 0.6667, 0.3333, 0.3485], ["Si", 0.8333, 0.6667, 0.3485], ["Si", 0.8333, 0.1667, 0.3485], ["C", 0.1667, 0.6667, 0.3358], ["C", 0.3333, 0.0, 0.3358], ["C", 0.1667, 0.1667, 0.3358], ["C", 0.3333, 0.5, 0.3358], ["C", 0.5, 0.8333, 0.3358], ["C", 0.5, 0.3333, 0.3358], ["C", 0.6667, 0.6667, 0.3358], ["C", 0.8333, 0.0, 0.3358], ["C", 0.6667, 0.1667, 0.3358], ["C", 0.8333, 0.5, 0.3358], ["C", 0.0, 0.8333, 0.3358], ["C", 0.0, 0.3333, 0.3358], ["H", 0.1667, 0.6667, 0.3143], ["H", 0.3333, 0.0, 0.3143], ["H", 0.1667, 0.1667, 0.3143], ["H", 0.3333, 0.5, 0.3143], ["H", 0.5, 0.8333, 0.3143], ["H", 0.5, 0.3333, 0.3143], ["H", 0.6667, 0.6667, 0.3143], ["H", 0.8333, 0.0, 0.3143], ["H", 0.6667, 0.1667, 0.3143], ["H", 0.8333, 0.5, 0.3143], ["H", 0.0, 0.8333, 0.3143], ["H", 0.0, 0.3333, 0.3143], ["Si", 0.999, 0.5007, 0.0012], ["Si", 0.1715, 0.8365, 0.9993], ["Si", 0.9926, 0.9951, 0.999], ["Si", 0.1628, 0.3323, 0.0005], ["Si", 0.3328, 0.6675, 0.9998], ["Si", 0.3309, 0.1688, 0.9977], ["Si", 0.4993, 0.5033, 0.9986], ["Si", 0.6666, 0.835, 0.0096], ["Si", 0.5016, 0.0043, 0.0011], ["Si", 0.6666, 0.3339, 0.9975], ["Si", 0.8364, 0.6662, 0.9978], ["Si", 0.8334, 0.1712, 0.0016], ["C", 0.1675, 0.6682, 0.0124], ["C", 0.3345, 0.0031, 0.0124], ["C", 0.1621, 0.1648, 0.0118], ["C", 0.3314, 0.5007, 0.0118], ["C", 0.4979, 0.8338, 0.0135], ["C", 0.4997, 0.3358, 0.0113], ["C", 0.6694, 0.6684, 0.0126], ["C", 0.8325, 0.0038, 0.0139], ["C", 0.6665, 0.1682, 0.0127], ["C", 0.8323, 0.5003, 0.0122], ["C", 0.0022, 0.8331, 0.0114], ["C", 0.9994, 0.3348, 0.0141], ["Si", 0.1664, 0.6668, 0.0506], ["Si", 0.3333, 0.0013, 0.0503], ["Si", 0.1664, 0.1662, 0.05], ["Si", 0.3325, 0.4995, 0.0503], ["Si", 0.4986, 0.8333, 0.0519], ["Si", 0.4997, 0.3334, 0.0495], ["Si", 0.6674, 0.6655, 0.0512], ["Si", 0.8344, 0.0018, 0.0519], ["Si", 0.6664, 0.1678, 0.0506], ["Si", 0.8329, 0.5001, 0.0501], ["Si", 0.0012, 0.8332, 0.0499], ["Si", 1.0, 0.3338, 0.0513], ["C", 0.1667, 0.5, 0.0632], ["C", 0.3333, 0.8333, 0.0632], ["C", 0.1667, 1.0, 0.0632], ["C", 0.3333, 0.3333, 0.0632], ["C", 0.5, 0.6667, 0.0632], ["C", 0.5, 0.1667, 0.0632], ["C", 0.6667, 0.5, 0.0632], ["C", 0.8333, 0.8333, 0.0632], ["C", 0.6667, 1.0, 0.0632], ["C", 0.8333, 0.3333, 0.0632], ["C", 0.0, 0.6667, 0.0632], ["C", 0.0, 0.1667, 0.0632], ["Si", 0.1667, 0.5, 0.1012], ["Si", 0.3333, 0.8333, 0.1012], ["Si", 0.1667, 1.0, 0.1012], ["Si", 0.3333, 0.3333, 0.1012], ["Si", 0.5, 0.6667, 0.1012], ["Si", 0.5, 0.1667, 0.1012], ["Si", 0.6667, 0.5, 0.1012], ["Si", 0.8333, 0.8333, 0.1012], ["Si", 0.6667, 1.0, 0.1012], ["Si", 0.8333, 0.3333, 0.1012], ["Si", 0.0, 0.6667, 0.1012], ["Si", 0.0, 0.1667, 0.1012], ["C", 0.1667, 0.6667, 0.1139], ["C", 0.3333, 0.0, 0.1139], ["C", 0.1667, 0.1667, 0.1139], ["C", 0.3333, 0.5, 0.1139], ["C", 0.5, 0.8333, 0.1139], ["C", 0.5, 0.3333, 0.1139], ["C", 0.6667, 0.6667, 0.1139], ["C", 0.8333, 0.0, 0.1139], ["C", 0.6667, 0.1667, 0.1139], ["C", 0.8333, 0.5, 0.1139], ["C", 0.0, 0.8333, 0.1139], ["C", 0.0, 0.3333, 0.1139], ["Si", 0.1667, 0.6667, 0.1519], ["Si", 0.3333, 0.0, 0.1519], ["Si", 0.1667, 0.1667, 0.1519], ["Si", 0.3333, 0.5, 0.1519], ["Si", 0.5, 0.8333, 0.1519], ["Si", 0.5, 0.3333, 0.1519], ["Si", 0.6667, 0.6667, 0.1519], ["Si", 0.8333, 0.0, 0.1519], ["Si", 0.6667, 0.1667, 0.1519], ["Si", 0.8333, 0.5, 0.1519], ["Si", 0.0, 0.8333, 0.1519], ["Si", 0.0, 0.3333, 0.1519], ["C", 1.0, 0.5, 0.1644], ["C", 0.1667, 0.8333, 0.1644], ["C", 0.0, 0.0, 0.1644], ["C", 0.1667, 0.3333, 0.1644], ["C", 0.3333, 0.6667, 0.1644], ["C", 0.3333, 0.1667, 0.1644], ["C", 0.5, 0.5, 0.1644], ["C", 0.6667, 0.8333, 0.1644], ["C", 0.5, 1.0, 0.1644], ["C", 0.6667, 0.3333, 0.1644], ["C", 0.8333, 0.6667, 0.1644], ["C", 0.8333, 0.1667, 0.1644], ["Si", 1.0, 0.5, 0.2025], ["Si", 0.1667, 0.8333, 0.2025], ["Si", 0.0, 0.0, 0.2025], ["Si", 0.1667, 0.3333, 0.2025], ["Si", 0.3333, 0.6667, 0.2025], ["Si", 0.3333, 0.1667, 0.2025], ["Si", 0.5, 0.5, 0.2025], ["Si", 0.6667, 0.8333, 0.2025], ["Si", 0.5, 1.0, 0.2025], ["Si", 0.6667, 0.3333, 0.2025], ["Si", 0.8333, 0.6667, 0.2025], ["Si", 0.8333, 0.1667, 0.2025], ["C", 0.1667, 0.6667, 0.2152], ["C", 0.3333, 0.0, 0.2152], ["C", 0.1667, 0.1667, 0.2152], ["C", 0.3333, 0.5, 0.2152], ["C", 0.5, 0.8333, 0.2152], ["C", 0.5, 0.3333, 0.2152], ["C", 0.6667, 0.6667, 0.2152], ["C", 0.8333, 0.0, 0.2152], ["C", 0.6667, 0.1667, 0.2152], ["C", 0.8333, 0.5, 0.2152], ["C", 0.0, 0.8333, 0.2152], ["C", 0.0, 0.3333, 0.2152], ["H", 0.1667, 0.6667, 0.2367], ["H", 0.3333, 0.0, 0.2367], ["H", 0.1667, 0.1667, 0.2367], ["H", 0.3333, 0.5, 0.2367], ["H", 0.5, 0.8333, 0.2367], ["H", 0.5, 0.3333, 0.2367], ["H", 0.6667, 0.6667, 0.2367], ["H", 0.8333, 0.0, 0.2367], ["H", 0.6667, 0.1667, 0.2367], ["H", 0.8333, 0.5, 0.2367], ["H", 0.0, 0.8333, 0.2367], ["H", 0.0, 0.3333, 0.2367], ["O", 0.454, 0.2173, 0.6457], ["Ba", 0.9259, 0.5958, 0.9203], ["Ba", 0.7793, 0.15, 0.7419], ["O", 0.6708, 0.3222, 0.9657], ["Ba", 0.9329, 0.9459, 0.7787], ["O", 0.6706, 0.8513, 0.5816], ["O", 0.0149, 0.4084, 0.8311], ["O", 0.7476, 0.8856, 0.7394], ["O", 0.8568, 0.1195, 0.6961], ["Si", 0.6172, 0.2809, 0.8711], ["O", 0.8311, 0.964, 0.904], ["O", 0.0216, 0.8701, 0.9056], ["O", 0.4994, 0.5038, 0.5861], ["O", 0.78, 0.9778, 0.6279], ["Si", 0.4989, 0.4815, 0.7751], ["Ba", 0.6916, 0.774, 0.9441], ["O", 0.5442, 0.4279, 0.748], ["Ba", 0.0018, 0.8677, 0.623], ["O", 0.6956, 0.3442, 0.8999], ["O", 0.223, 0.5657, 0.654], ["O", 0.8128, 0.1554, 0.5832], ["Ba", 0.4817, 0.3559, 0.6976], ["O", 0.1539, 0.9595, 0.8291], ["Ba", 0.9425, 0.324, 0.667], ["Si", 0.3098, 0.0808, 0.6594], ["O", 0.6599, 0.3062, 0.5839], ["O", 0.9479, 0.9748, 0.9681], ["O", 0.0995, 0.6594, 0.8766], ["O", 0.7571, 0.6903, 0.652], ["Ba", 0.1684, 0.4826, 0.7386], ["O", 0.3809, 0.6706, 0.6993], ["Si", 0.125, 0.786, 0.7617], ["O", 0.9825, 0.0429, 0.5864], ["O", 0.4513, 0.2658, 0.8721], ["O", 0.0823, 0.6748, 0.7359], ["Si", 0.9942, 0.3371, 0.9556], ["Ba", 0.1741, 0.3423, 0.8049], ["O", 0.2033, 0.3857, 0.6936], ["O", 0.4437, 0.3606, 0.7991], ["O", 0.9797, 0.7159, 0.781], ["O", 0.9872, 0.0868, 0.8246], ["Ba", 0.8051, 0.6397, 0.7389], ["Ba", 0.2668, 0.9154, 0.8799], ["O", 0.1496, 0.9478, 0.7533], ["Ba", 0.2628, 0.3085, 0.6207], ["O", 0.4957, 0.9831, 0.9681], ["Ba", 0.2027, 0.7785, 0.6885], ["Ba", 0.1023, 0.1131, 0.9296], ["O", 0.5868, 0.1161, 0.8686], ["O", 0.7431, 0.684, 0.8968], ["O", 0.933, 0.7892, 0.6928], ["Si", 0.3499, 0.8445, 0.9537], ["Ba", 0.4503, 0.0339, 0.6052], ["O", 0.3487, 0.7006, 0.5848], ["Ba", 0.7751, 0.1679, 0.8278], ["Ba", 0.5975, 0.5498, 0.8379], ["O", 0.0025, 0.4841, 0.968], ["Ba", 0.3866, 0.0858, 0.7907], ["O", 0.6169, 0.063, 0.7866], ["Ba", 0.5121, 0.8, 0.7672], ["Ba", 0.546, 0.7226, 0.6203], ["O", 0.9772, 0.3279, 0.9241], ["Ba", 0.6865, 0.1113, 0.9192], ["Si", 0.3158, 0.537, 0.6772], ["O", 0.3803, 0.8669, 0.9227], ["O", 0.8404, 0.6563, 0.5861], ["Si", 0.0554, 0.0144, 0.8436], ["O", 0.2689, 0.8032, 0.7765], ["O", 0.201, 0.8357, 0.9662], ["O", 0.327, 0.1623, 0.585], ["O", 0.3477, 0.6996, 0.967], ["O", 0.8284, 0.6615, 0.9657], ["Ba", 0.6579, 0.4574, 0.6209], ["O", 0.6338, 0.6362, 0.787], ["O", 0.3277, 0.4103, 0.8514], ["Si", 0.8842, 0.0992, 0.6067], ["O", 0.9905, 0.2416, 0.6241], ["O", 0.1606, 0.1313, 0.8675], ["O", 0.1719, 0.8339, 0.5859], ["O", 0.9127, 0.8753, 0.8583], ["Si", 0.8506, 0.648, 0.6726], ["Ba", 0.9818, 0.6199, 0.8297], ["O", 0.8525, 0.189, 0.9685], ["O", 0.1373, 0.3328, 0.9674], ["O", 0.3311, 0.0726, 0.6918], ["O", 0.506, 0.5303, 0.967], ["O", 0.9618, 0.6196, 0.6539], ["O", 0.294, 0.337, 0.9025], ["O", 0.1579, 0.3828, 0.5824], ["O", 0.2792, 0.9312, 0.6444], ["O", 0.1663, 0.0974, 0.6557], ["Ba", 0.5074, 0.3582, 0.9332], ["O", 0.3186, 0.1653, 0.9657], ["Si", 0.3106, 0.2904, 0.8728], ["Ba", 0.1235, 0.447, 0.8782], ["Ba", 0.6972, 0.8549, 0.6872], ["O", 0.442, 0.5185, 0.6626], ["O", 0.7039, 0.3839, 0.8458], ["Si", 0.8744, 0.8487, 0.8911], ["Ba", 0.1049, 0.5722, 0.6096], ["Ba", 0.0778, 0.0769, 0.7076], ["O", 0.0164, 0.2229, 0.7603], ["O", 0.3673, 0.5166, 0.7688], ["O", 0.7528, 0.5022, 0.6906]]}, "structure_after_r2scan": {"lattice_angstrom": [[9.228, 5.328, 0.0], [-9.228, 5.328, 0.0], [0.0, 0.0, 49.742]], "sites_fractional": [["Si", 0.9961, 0.4983, 0.5429], ["Si", 0.1634, 0.8321, 0.5533], ["Si", 0.9972, 0.0091, 0.5529], ["Si", 0.1695, 0.3439, 0.5518], ["Si", 0.3373, 0.6692, 0.5524], ["Si", 0.3326, 0.1696, 0.5526], ["Si", 0.5004, 0.5012, 0.5535], ["Si", 0.6681, 0.8358, 0.5503], ["Si", 0.4988, 0.998, 0.5411], ["Si", 0.662, 0.3287, 0.5521], ["Si", 0.8325, 0.6681, 0.5539], ["Si", 0.8281, 0.1613, 0.551], ["C", 0.1659, 0.6665, 0.5389], ["C", 0.3306, 0.9991, 0.5386], ["C", 0.1663, 0.1714, 0.5397], ["C", 0.337, 0.5049, 0.5385], ["C", 0.4987, 0.8318, 0.5367], ["C", 0.4993, 0.3339, 0.5391], ["C", 0.6673, 0.6667, 0.5392], ["C", 0.8338, 0.002, 0.5374], ["C", 0.6664, 0.1663, 0.5374], ["C", 0.8293, 0.4994, 0.5388], ["C", 0.9996, 0.8384, 0.5407], ["C", 0.995, 0.3303, 0.5379], ["Si", 0.167, 0.6668, 0.5001], ["Si", 0.3315, 0.0001, 0.4999], ["Si", 0.1671, 0.168, 0.5014], ["Si", 0.3348, 0.5008, 0.501], ["Si", 0.4998, 0.8314, 0.4992], ["Si", 0.4994, 0.334, 0.5013], ["Si", 0.6672, 0.6665, 0.5014], ["Si", 0.8341, 0.0001, 0.5003], ["Si", 0.6674, 0.1672, 0.4993], ["Si", 0.8314, 0.5003, 0.5001], ["Si", 0.9992, 0.8347, 0.5018], ["Si", 0.9994, 0.3317, 0.4997], ["C", 0.1667, 0.5, 0.4878], ["C", 0.3333, 0.8333, 0.4878], ["C", 0.1667, 1.0, 0.4878], ["C", 0.3333, 0.3333, 0.4878], ["C", 0.5, 0.6667, 0.4878], ["C", 0.5, 0.1667, 0.4878], ["C", 0.6667, 0.5, 0.4878], ["C", 0.8333, 0.8333, 0.4878], ["C", 0.6667, 1.0, 0.4878], ["C", 0.8333, 0.3333, 0.4878], ["C", 0.0, 0.6667, 0.4878], ["C", 0.0, 0.1667, 0.4878], ["Si", 0.1667, 0.5, 0.4497], ["Si", 0.3333, 0.8333, 0.4497], ["Si", 0.1667, 1.0, 0.4497], ["Si", 0.3333, 0.3333, 0.4497], ["Si", 0.5, 0.6667, 0.4497], ["Si", 0.5, 0.1667, 0.4497], ["Si", 0.6667, 0.5, 0.4497], ["Si", 0.8333, 0.8333, 0.4497], ["Si", 0.6667, 1.0, 0.4497], ["Si", 0.8333, 0.3333, 0.4497], ["Si", 0.0, 0.6667, 0.4497], ["Si", 0.0, 0.1667, 0.4497], ["C", 0.1667, 0.6667, 0.437], ["C", 0.3333, 0.0, 0.437], ["C", 0.1667, 0.1667, 0.437], ["C", 0.3333, 0.5, 0.437], ["C", 0.5, 0.8333, 0.437], ["C", 0.5, 0.3333, 0.437], ["C", 0.6667, 0.6667, 0.437], ["C", 0.8333, 0.0, 0.437], ["C", 0.6667, 0.1667, 0.437], ["C", 0.8333, 0.5, 0.437], ["C", 0.0, 0.8333, 0.437], ["C", 0.0, 0.3333, 0.437], ["Si", 0.1667, 0.6667, 0.3991], ["Si", 0.3333, 0.0, 0.3991], ["Si", 0.1667, 0.1667, 0.3991], ["Si", 0.3333, 0.5, 0.3991], ["Si", 0.5, 0.8333, 0.3991], ["Si", 0.5, 0.3333, 0.3991], ["Si", 0.6667, 0.6667, 0.3991], ["Si", 0.8333, 0.0, 0.3991], ["Si", 0.6667, 0.1667, 0.3991], ["Si", 0.8333, 0.5, 0.3991], ["Si", 0.0, 0.8333, 0.3991], ["Si", 0.0, 0.3333, 0.3991], ["C", 1.0, 0.5, 0.3865], ["C", 0.1667, 0.8333, 0.3865], ["C", 0.0, 0.0, 0.3865], ["C", 0.1667, 0.3333, 0.3865], ["C", 0.3333, 0.6667, 0.3865], ["C", 0.3333, 0.1667, 0.3865], ["C", 0.5, 0.5, 0.3865], ["C", 0.6667, 0.8333, 0.3865], ["C", 0.5, 1.0, 0.3865], ["C", 0.6667, 0.3333, 0.3865], ["C", 0.8333, 0.6667, 0.3865], ["C", 0.8333, 0.1667, 0.3865], ["Si", 1.0, 0.5, 0.3485], ["Si", 0.1667, 0.8333, 0.3485], ["Si", 0.0, 0.0, 0.3485], ["Si", 0.1667, 0.3333, 0.3485], ["Si", 0.3333, 0.6667, 0.3485], ["Si", 0.3333, 0.1667, 0.3485], ["Si", 0.5, 0.5, 0.3485], ["Si", 0.6667, 0.8333, 0.3485], ["Si", 0.5, 1.0, 0.3485], ["Si", 0.6667, 0.3333, 0.3485], ["Si", 0.8333, 0.6667, 0.3485], ["Si", 0.8333, 0.1667, 0.3485], ["C", 0.1667, 0.6667, 0.3358], ["C", 0.3333, 0.0, 0.3358], ["C", 0.1667, 0.1667, 0.3358], ["C", 0.3333, 0.5, 0.3358], ["C", 0.5, 0.8333, 0.3358], ["C", 0.5, 0.3333, 0.3358], ["C", 0.6667, 0.6667, 0.3358], ["C", 0.8333, 0.0, 0.3358], ["C", 0.6667, 0.1667, 0.3358], ["C", 0.8333, 0.5, 0.3358], ["C", 0.0, 0.8333, 0.3358], ["C", 0.0, 0.3333, 0.3358], ["H", 0.1667, 0.6667, 0.3143], ["H", 0.3333, 0.0, 0.3143], ["H", 0.1667, 0.1667, 0.3143], ["H", 0.3333, 0.5, 0.3143], ["H", 0.5, 0.8333, 0.3143], ["H", 0.5, 0.3333, 0.3143], ["H", 0.6667, 0.6667, 0.3143], ["H", 0.8333, 0.0, 0.3143], ["H", 0.6667, 0.1667, 0.3143], ["H", 0.8333, 0.5, 0.3143], ["H", 0.0, 0.8333, 0.3143], ["H", 0.0, 0.3333, 0.3143], ["Si", 0.9996, 0.4977, 0.0009], ["Si", 0.1716, 0.8345, 0.9994], ["Si", 0.9928, 0.9928, 0.9991], ["Si", 0.1639, 0.3297, 0.0004], ["Si", 0.3325, 0.6649, 0.9999], ["Si", 0.3323, 0.1669, 0.9976], ["Si", 0.4993, 0.5009, 0.9985], ["Si", 0.6669, 0.8331, 0.0092], ["Si", 0.5018, 0.0021, 0.0012], ["Si", 0.6674, 0.3315, 0.9975], ["Si", 0.8381, 0.6634, 0.9978], ["Si", 0.8338, 0.169, 0.0017], ["C", 0.1669, 0.6658, 0.0124], ["C", 0.3349, 0.0014, 0.0125], ["C", 0.1631, 0.1627, 0.0117], ["C", 0.3317, 0.4986, 0.0118], ["C", 0.4983, 0.8318, 0.0136], ["C", 0.5005, 0.3342, 0.0113], ["C", 0.67, 0.6666, 0.0123], ["C", 0.8326, 0.0018, 0.0139], ["C", 0.6668, 0.166, 0.0127], ["C", 0.8334, 0.4979, 0.0121], ["C", 0.0027, 0.8314, 0.0115], ["C", 0.0005, 0.3329, 0.014], ["Si", 0.166, 0.666, 0.0504], ["Si", 0.3334, 0.0012, 0.0502], ["Si", 0.1664, 0.1657, 0.0498], ["Si", 0.3323, 0.4989, 0.0502], ["Si", 0.4988, 0.8329, 0.0518], ["Si", 0.4997, 0.3331, 0.0494], ["Si", 0.6676, 0.6655, 0.0511], ["Si", 0.8341, 0.0013, 0.0519], ["Si", 0.6663, 0.1673, 0.0505], ["Si", 0.8333, 0.4997, 0.05], ["Si", 0.0014, 0.8328, 0.0498], ["Si", 0.0, 0.3335, 0.0512], ["C", 0.1667, 0.5, 0.0632], ["C", 0.3333, 0.8333, 0.0632], ["C", 0.1667, 1.0, 0.0632], ["C", 0.3333, 0.3333, 0.0632], ["C", 0.5, 0.6667, 0.0632], ["C", 0.5, 0.1667, 0.0632], ["C", 0.6667, 0.5, 0.0632], ["C", 0.8333, 0.8333, 0.0632], ["C", 0.6667, 1.0, 0.0632], ["C", 0.8333, 0.3333, 0.0632], ["C", 0.0, 0.6667, 0.0632], ["C", 0.0, 0.1667, 0.0632], ["Si", 0.1667, 0.5, 0.1012], ["Si", 0.3333, 0.8333, 0.1012], ["Si", 0.1667, 1.0, 0.1012], ["Si", 0.3333, 0.3333, 0.1012], ["Si", 0.5, 0.6667, 0.1012], ["Si", 0.5, 0.1667, 0.1012], ["Si", 0.6667, 0.5, 0.1012], ["Si", 0.8333, 0.8333, 0.1012], ["Si", 0.6667, 1.0, 0.1012], ["Si", 0.8333, 0.3333, 0.1012], ["Si", 0.0, 0.6667, 0.1012], ["Si", 0.0, 0.1667, 0.1012], ["C", 0.1667, 0.6667, 0.1139], ["C", 0.3333, 0.0, 0.1139], ["C", 0.1667, 0.1667, 0.1139], ["C", 0.3333, 0.5, 0.1139], ["C", 0.5, 0.8333, 0.1139], ["C", 0.5, 0.3333, 0.1139], ["C", 0.6667, 0.6667, 0.1139], ["C", 0.8333, 0.0, 0.1139], ["C", 0.6667, 0.1667, 0.1139], ["C", 0.8333, 0.5, 0.1139], ["C", 0.0, 0.8333, 0.1139], ["C", 0.0, 0.3333, 0.1139], ["Si", 0.1667, 0.6667, 0.1519], ["Si", 0.3333, 0.0, 0.1519], ["Si", 0.1667, 0.1667, 0.1519], ["Si", 0.3333, 0.5, 0.1519], ["Si", 0.5, 0.8333, 0.1519], ["Si", 0.5, 0.3333, 0.1519], ["Si", 0.6667, 0.6667, 0.1519], ["Si", 0.8333, 0.0, 0.1519], ["Si", 0.6667, 0.1667, 0.1519], ["Si", 0.8333, 0.5, 0.1519], ["Si", 0.0, 0.8333, 0.1519], ["Si", 0.0, 0.3333, 0.1519], ["C", 1.0, 0.5, 0.1644], ["C", 0.1667, 0.8333, 0.1644], ["C", 0.0, 0.0, 0.1644], ["C", 0.1667, 0.3333, 0.1644], ["C", 0.3333, 0.6667, 0.1644], ["C", 0.3333, 0.1667, 0.1644], ["C", 0.5, 0.5, 0.1644], ["C", 0.6667, 0.8333, 0.1644], ["C", 0.5, 1.0, 0.1644], ["C", 0.6667, 0.3333, 0.1644], ["C", 0.8333, 0.6667, 0.1644], ["C", 0.8333, 0.1667, 0.1644], ["Si", 1.0, 0.5, 0.2025], ["Si", 0.1667, 0.8333, 0.2025], ["Si", 0.0, 0.0, 0.2025], ["Si", 0.1667, 0.3333, 0.2025], ["Si", 0.3333, 0.6667, 0.2025], ["Si", 0.3333, 0.1667, 0.2025], ["Si", 0.5, 0.5, 0.2025], ["Si", 0.6667, 0.8333, 0.2025], ["Si", 0.5, 1.0, 0.2025], ["Si", 0.6667, 0.3333, 0.2025], ["Si", 0.8333, 0.6667, 0.2025], ["Si", 0.8333, 0.1667, 0.2025], ["C", 0.1667, 0.6667, 0.2152], ["C", 0.3333, 0.0, 0.2152], ["C", 0.1667, 0.1667, 0.2152], ["C", 0.3333, 0.5, 0.2152], ["C", 0.5, 0.8333, 0.2152], ["C", 0.5, 0.3333, 0.2152], ["C", 0.6667, 0.6667, 0.2152], ["C", 0.8333, 0.0, 0.2152], ["C", 0.6667, 0.1667, 0.2152], ["C", 0.8333, 0.5, 0.2152], ["C", 0.0, 0.8333, 0.2152], ["C", 0.0, 0.3333, 0.2152], ["H", 0.1667, 0.6667, 0.2367], ["H", 0.3333, 0.0, 0.2367], ["H", 0.1667, 0.1667, 0.2367], ["H", 0.3333, 0.5, 0.2367], ["H", 0.5, 0.8333, 0.2367], ["H", 0.5, 0.3333, 0.2367], ["H", 0.6667, 0.6667, 0.2367], ["H", 0.8333, 0.0, 0.2367], ["H", 0.6667, 0.1667, 0.2367], ["H", 0.8333, 0.5, 0.2367], ["H", 0.0, 0.8333, 0.2367], ["H", 0.0, 0.3333, 0.2367], ["O", 0.4671, 0.1932, 0.6445], ["Ba", 0.9307, 0.5776, 0.9197], ["Ba", 0.8195, 0.1177, 0.745], ["O", 0.6729, 0.3188, 0.9658], ["Ba", 0.9812, 0.9123, 0.7777], ["O", 0.6623, 0.8535, 0.5814], ["O", 0.0293, 0.3725, 0.8305], ["O", 0.7783, 0.8509, 0.741], ["O", 0.8758, 0.0951, 0.6972], ["Si", 0.6222, 0.2475, 0.8712], ["O", 0.8382, 0.9486, 0.9036], ["O", 0.0256, 0.8502, 0.9048], ["O", 0.4991, 0.4981, 0.586], ["O", 0.7854, 0.9644, 0.6277], ["Si", 0.5281, 0.4331, 0.7751], ["Ba", 0.6989, 0.7657, 0.9444], ["O", 0.5737, 0.3758, 0.7485], ["Ba", 0.0096, 0.8543, 0.622], ["O", 0.6912, 0.317, 0.9002], ["O", 0.2448, 0.5427, 0.6522], ["O", 0.8174, 0.1509, 0.5837], ["Ba", 0.4993, 0.3287, 0.6963], ["O", 0.1423, 0.9081, 0.8283], ["Ba", 0.9572, 0.3054, 0.6688], ["Si", 0.3246, 0.055, 0.6581], ["O", 0.6648, 0.3047, 0.5835], ["O", 0.9472, 0.9703, 0.9682], ["O", 0.1031, 0.6298, 0.876], ["O", 0.7814, 0.6785, 0.653], ["Ba", 0.2141, 0.4561, 0.7369], ["O", 0.4129, 0.6455, 0.6961], ["Si", 0.1576, 0.7382, 0.7598], ["O", 0.9829, 0.0327, 0.5863], ["O", 0.4574, 0.233, 0.8693], ["O", 0.1054, 0.6263, 0.7339], ["Si", 0.997, 0.3298, 0.9554], ["Ba", 0.1955, 0.3111, 0.8035], ["O", 0.2314, 0.3605, 0.6907], ["O", 0.4612, 0.3123, 0.799], ["O", 0.0148, 0.6733, 0.7794], ["O", 0.9976, 0.0539, 0.8216], ["Ba", 0.8318, 0.6016, 0.7387], ["Ba", 0.2696, 0.8892, 0.8781], ["O", 0.1896, 0.9025, 0.7514], ["Ba", 0.265, 0.2894, 0.6204], ["O", 0.4949, 0.9788, 0.9681], ["Ba", 0.2235, 0.7539, 0.6877], ["Ba", 0.1102, 0.0921, 0.9301], ["O", 0.5941, 0.0833, 0.8701], ["O", 0.7452, 0.6662, 0.8977], ["O", 0.959, 0.7613, 0.6938], ["Si", 0.3485, 0.8403, 0.954], ["Ba", 0.4605, 0.0226, 0.6032], ["O", 0.3494, 0.6945, 0.5843], ["Ba", 0.7916, 0.1312, 0.8306], ["Ba", 0.6087, 0.5098, 0.8381], ["O", 0.005, 0.4778, 0.9676], ["Ba", 0.417, 0.0497, 0.7864], ["O", 0.6445, 0.0273, 0.7882], ["Ba", 0.5551, 0.7631, 0.7721], ["Ba", 0.5467, 0.7129, 0.6197], ["O", 0.98, 0.3189, 0.9239], ["Ba", 0.6879, 0.0948, 0.921], ["Si", 0.3404, 0.5117, 0.6742], ["O", 0.377, 0.8604, 0.9229], ["O", 0.8363, 0.6537, 0.5859], ["Si", 0.0564, 0.9789, 0.8423], ["O", 0.3023, 0.7513, 0.7736], ["O", 0.2009, 0.8344, 0.9663], ["O", 0.3304, 0.1533, 0.5846], ["O", 0.3459, 0.6957, 0.9671], ["O", 0.8326, 0.6558, 0.9656], ["Ba", 0.6567, 0.4472, 0.6216], ["O", 0.6667, 0.5837, 0.7876], ["O", 0.338, 0.3827, 0.8502], ["Si", 0.887, 0.0884, 0.6066], ["O", 0.9944, 0.2289, 0.6245], ["O", 0.1686, 0.1003, 0.8648], ["O", 0.1738, 0.8268, 0.5852], ["O", 0.9094, 0.8525, 0.8581], ["Si", 0.8727, 0.6279, 0.6723], ["Ba", 0.987, 0.5809, 0.8283], ["O", 0.854, 0.1849, 0.9685], ["O", 0.1398, 0.3267, 0.9672], ["O", 0.3479, 0.0464, 0.6904], ["O", 0.5061, 0.5265, 0.9668], ["O", 0.9813, 0.6001, 0.653], ["O", 0.3006, 0.3027, 0.9008], ["O", 0.161, 0.3717, 0.5827], ["O", 0.2971, 0.9064, 0.6431], ["O", 0.1811, 0.0713, 0.6546], ["Ba", 0.5175, 0.3586, 0.9331], ["O", 0.3238, 0.1642, 0.9655], ["Si", 0.3175, 0.2581, 0.871], ["Ba", 0.1336, 0.4198, 0.878], ["Ba", 0.716, 0.8283, 0.6884], ["O", 0.4617, 0.4893, 0.6584], ["O", 0.718, 0.3484, 0.8464], ["Si", 0.8771, 0.8298, 0.8911], ["Ba", 0.112, 0.5581, 0.6102], ["Ba", 0.099, 0.0518, 0.7072], ["O", 0.067, 0.1853, 0.7569], ["O", 0.4057, 0.4794, 0.7678], ["O", 0.7693, 0.478, 0.6889]]}, "definitions": "The barrier for holes is the channel's valence edge less the insulator's, and that for electrons is the insulator's conduction edge less the channel's. By our own rule, the glass's valence edge passes over one filled level for every 20 anions, which in oxides usually puts it 0.2 to 0.7 eV under the highest, and with nitrogen can put it further. Its conduction edge passes over up to as many empty levels that are spread over fewer than ten atoms.", "run_times": ["r²SCAN and HSE06 on the channel's crystal (8 atoms): 8 s on 16 vCPUs (Intel Xeon).", "melt, quench and vibrations of the glass with PET-MAD, 6 runs (99 atoms): 3,023 to 3,166 s each on 4 vCPUs (AMD EPYC).", "r²SCAN relaxation of the glass in the DFT code, 6 runs (99 atoms): 298 to 809 s each on 16 vCPUs (AMD EPYC, Intel Xeon).", "levels of the glass in the DFT code, once with HSE06 and twice with dielectric-dependent PBE0, 6 runs (99 atoms): 233 to 550 s each on 16 vCPUs (AMD EPYC, Intel Xeon).", "melt and quench of the insulator on the channel with PET-MAD, 10 runs (272 atoms): 1,048 to 2,804 s each on 16 vCPUs (AMD EPYC, Intel Xeon).", "r²SCAN relaxation of the stack in the DFT code, 10 runs (368 atoms): 197 to 683 s each on 16 vCPUs (AMD EPYC, Intel Xeon)."]}